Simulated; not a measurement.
{"formula": "La2Ni6GaSi", "space_group": "C2/m", "property": "optical response and colour of a metal", "method": {"name": "r²SCAN", "program": "dft", "known_error": "In our tests on 21 metals, its reflectance near 633 nm missed the measured one by 4 percentage points in the median, but by 19 to 28 in copper, TiN and AuAl₂, and in an earlier test by 38 in VN."}, "notes": ["The spectrum is that of independent particles, without local fields or spin–orbit coupling. The free electrons' damping isn't calculated, but taken as 0.1 eV. The transitions between bands are smeared by 0.1 eV, and their lifetimes, which would smooth peaks and dips, are left out.", "A reflectance is a flat surface's at normal incidence, and the colour is that of its mirror reflection in daylight. They and ε are means over polarisations. The film is free-standing and has that mean ε, and the sunlight is AM1.5G. The sphere is far smaller than the wavelength, and a value for a range is a mean over photon energy.", "r²SCAN misplaces the f levels of La, so the transitions from or to them are unreliable.", "The lowest plasmon is taken as the first energy at which ε₁ rises through zero with an ε₂ under 2, or under 5 if that zero is sharp. The strongest peak of energy loss can lie far higher. Over 8 eV ε₁ often grazes zero, so the plasmon can be many eV wide, and another zero could have counted. Its energy hasn't been tested against measurement."], "structure": {"cell": {"a": 11.266, "b": 4.991, "c": 7.838, "beta": 131.35}, "sites": [["La", "4i", 0.2472, 0, 0.7963], ["Ni", "4i", 0.2506, 0, 0.4055], ["Ni", "8j", 0.026, 0.25, 0.2828], ["Ga", "2a", 0, 0, 0], ["Si", "2d", 0, 0.5, 0.5]], "relaxed_in": "r²SCAN", "starting_structure": "a calculated one from the Alexandria database"}, "values": {"unscreened_plasma_energy_of_free_electrons_eV": 2.69, "least_unscreened_plasma_energy_over_polarisations_eV": 2.55, "polarisation_of_plasmon_and_onset": "in the direction in which the crystal conducts best", "lowest_plasmon_eV": 12.98, "interband_onset_eV": null, "reflectance_percent": {"450 nm": 50, "550 nm": 58, "633 nm": 64, "650 nm": 65}, "permittivity_at_633_nm": {"ε1": -9.4, "ε2": 19}, "interband_ε2": {"0.5 eV": 72, "0.75 eV": 51, "1 eV": 43, "1.25 eV": 39, "1.5 eV": 30, "2 eV": 18, "3 eV": 10, "5 eV": 7.2}, "plasmonic_quality_−ε1/ε2_at_633_nm": 0.48, "colour_CIELAB": {"L*": 81, "a*": 0, "b*": 8, "C*": 8}, "sunlight_absorbed_by_an_opaque_piece_percent": 39, "daylight_through_a_10_nm_film_percent": 26, "width_of_hyperbolic_range_eV": 0.0, "absorption_of_a_small_sphere_in_water_um2_per_um3": {"400 to 700 nm": 20, "700 to 1350 nm": 4.2}, "mean_interband_ε2_from_800_to_2500_nm": 44}, "ground_state": {"method": "r²SCAN", "program": "dft", "energy_above_hull_meV_per_atom": 67, "magnetic_order": "none"}, "notes_on_the_results": {"notes": ["The free electrons' plasma energy is 2.69 eV (2.9 along c, 2.6 along b and 2.6 perpendicular to the bc plane). The plasmon is given for light polarised in the direction in which the crystal conducts best. With the transitions between bands, the lowest plasmon lies at 12.98 eV, where that polarisation's ε₁ rises through zero and ε₂, with the free electrons' part, is 0.99.", "For light polarised in the direction in which the crystal conducts best, the ε₂ of the transitions between bands is already over 1 at 0.3 eV, the lowest energy that is looked at, so no onset is given. A clear window, in which it stays under 1 just above the plasmon, is looked for only where the plasmon lies under 5 eV.", "At 633 nm, depending on the polarisation, the reflectance runs from 62 to 65%, a contrast of 3 points.", "The absorption of a small sphere of it in water has no strong, clear peak between 0.5 and 5 eV, but rises to 69 μm² per μm³ by 5 eV. The sphere's plasmon needs ε₁ near −3.5 and a small ε₂.", "From 0.63 eV to 1.23 eV, ε₁ is negative for one polarisation and positive for another, and that is the widest of several such stretches. But to count as hyperbolic it has to be larger in size than ε₂ in both, and no such range is 0.05 eV wide. Within that stretch it comes nearest at 0.96 eV, where ε is −14 + 49i along c and 10 + 43i along b."]}, "run_times": {"this_property": ["r²SCAN single point with independent-particle optics (10 atoms, 360 k-points, 179 bands, k·p interpolation between the k-points): 3.5 min on 4 vCPUs (AMD EPYC)."]}}